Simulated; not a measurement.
{"formula": "LiH2AsO4", "space_group": "Pna2_1", "property": "spin–orbit splittings at the band edges", "method": {"name": "r²SCAN with spin–orbit coupling", "program": "dft", "known_error": "In our tests on 11 semiconductors with no atom heavier than tellurium, r²SCAN's split-off energies were typically 5% under the measured ones (in Carrier and Wei, arXiv:cond-mat/0403409), while its gaps are usually too narrow, and its spin splittings have had only one test against measurement (Sakano et al., arXiv:1205.3005)."}, "notes": ["The bands, and so the gap, were made self-consistent with spin–orbit coupling, with no atom moved.", "The remaining notes are on the crystal's structure and ground state.", "The gap in r²SCAN is typically 20 to 30% too narrow, by our tests."], "values": {"r²SCAN_gap_without_the_coupling_eV": 5.02, "r²SCAN_gap_with_the_coupling_eV": 5.02, "valence_top_at": "Γ", "conduction_bottom_at": "Γ", "valence_spin_splitting_meV": 1, "valence_spin_splitting_coefficient_α_eV_Å": "under 0.05", "conduction_spin_splitting_meV": 0, "conduction_spin_splitting_coefficient_α_eV_Å": "under 0.05"}, "structure": {"cell": {"a": 6.401, "b": 7.711, "c": 7.308}, "sites": [["Li", "4a", 0.0182, 0.2148, 0], ["H", "4a", 0.016, 0.8786, 0.0574], ["H", "4a", 0.0168, 0.3633, 0.3276], ["As", "4a", 0.1976, 0.5799, 0.1739], ["O", "4a", 0.0596, 0.0114, 0.5971], ["O", "4a", 0.0785, 0.3808, 0.2001], ["O", "4a", 0.0778, 0.691, 0.0097], ["O", "4a", 0.2191, 0.6864, 0.3694]], "relaxed_in": "r²SCAN", "starting_structure": "a measured one from the Crystallography Open Database"}, "ground_state": {"method": "r²SCAN", "program": "dft", "energy_above_hull_meV_per_atom": 5, "magnetic_order": "none"}, "notes_on_the_results": {"notes": ["Without the coupling, neither edge is a threefold level that lies clear of the other bands, so no split-off energy is given.", "Spins at the valence edge: the band's two branches lie within 1 meV of each other. Near Γ they have no splitting that is linear in k, or one with a coefficient under 0.05 eV Å. The fit gives about 0.008, which is too small to be resolved here.", "Spins at the conduction edge: the band's two branches lie within 1 meV of each other. Near Γ they have no splitting that is linear in k, or one with a coefficient under 0.05 eV Å."]}, "run_times": {"this_property": ["r²SCAN+SOC single point with band energies (32 atoms, 36 k-points, with a search for the band edges over many further k-points): 2.0 min on 16 vCPUs (AMD EPYC)."]}}